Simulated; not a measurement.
{"formula": "Pt3AuAs8", "space_group": "R-3", "property": "relaxed structure and formation energy", "method": {"name": "r²SCAN", "program": "dft", "known_error": "On compounds other than oxides and halides in our tests, it missed measured formation enthalpies by 0.06 eV per atom and volumes by 1.6% on average. Its competing phases and elements may have used any of our builds. Put on one zero, their energies agreed within 0.13 meV per atom in nine of ten, but about one magnetic run in fifty ended in another state."}, "notes": ["A learned potential took the relaxation's first steps, and DFT finished it. No distortion of lower symmetry was looked for, except any that an order of spins or orbitals brings, so the crystal may be unstable against one.", "The values with spin–orbit coupling rest on a further run, with no atom moved. All the others leave it out.", "The hull is built from a list of measured and predicted phases of these elements, in the same method. Most of those were relaxed by a learned potential and then loosely by DFT, which in a few left the potential's cell as it was.", "In our tests the cohesive energies of 22 transition metals missed by 0.4 eV per atom on average, and a compound carries its elements' errors in proportion.", "The states at the Fermi level are averaged over about 0.1 eV.", "A label such as As1 counts that element's sites, in the structure's order.", "The formation energy is relative to fcc Pt, fcc Au and black As (not its usual form).", "Our list of phases has no other structure of this formula, so none was compared."], "values": {"formation_energy_eV_per_atom": -0.422, "energy_above_hull_meV_per_atom": 32, "cohesive_energy_eV_per_atom": 4.04, "band_gap_eV": 0.0, "states_at_fermi_level_per_eV_per_atom": 0.33, "unenhanced_sommerfeld_coefficient_mJ_per_K2_per_mol_of_atoms": 0.78, "density_g_per_cm3": 10.25, "volume_Å3_per_atom": 18.65, "magnetic_order": "none", "formation_energy_with_spin_orbit_eV_per_atom": -0.423, "band_gap_with_spin_orbit_eV": 0.0, "states_at_fermi_level_with_spin_orbit_per_eV_per_atom": 0.33, "dimensions_of_bonding": 3, "is_polar": false, "nearest_neighbours_Å": {"As–As": 2.43, "Pt–As": 2.51, "Au–As": 2.59}, "neighbours": {"Pt": "6 As (2 at 2.51, 2 at 2.52 and 2 at 2.53 Å) [PtAs₆ octahedron, angles 85 to 95°]", "Au": "6 As at 2.59 Å [AuAs₆ octahedron, angles 86 to 94°]", "As1": "1 As at 2.44 Å and 3 Pt at 2.53 Å", "As2": "1 As at 2.43 Å, 2 Pt at 2.51 and 2.52 Å and 1 Au at 2.59 Å"}, "lowest_mixture_of_other_formulas": [{"formula": "PtAs2", "space_group": "Pa-3", "share_of_atoms": 0.75, "formation_energy_eV_per_atom": -0.592, "structure_is_from": "the Materials Project"}, {"formula": "Au2As3", "space_group": "C2/m", "share_of_atoms": 0.208, "formation_energy_eV_per_atom": -0.048, "structure_is_by_analogy": true}, {"formula": "As", "share_of_atoms": 0.042}], "energy_above_that_mixture_meV_per_atom": 32}, "structure": {"cell": {"a": 8.565, "c": 10.566}, "sites": [["Pt", "9d", 0.5, 0, 0.5], ["Au", "3b", 0, 0, 0.5], ["As", "6c", 0, 0, 0.1154], ["As", "18f", 0.0112, 0.2611, 0.3694]], "relaxed_in": "r²SCAN", "before_relaxation": {"source": "a guess, made by putting other elements into a structure that a learned potential had relaxed, and scaling its cell", "space_group": "R-3", "cell": {"a": 8.617, "c": 10.609}, "sites": [["Pt", "9d", 0.5, 0, 0.5], ["Au", "3b", 0, 0, 0.5], ["As", "6c", 0, 0, 0.1163], ["As", "18f", 0.01, 0.2614, 0.3688]]}}, "notes_on_the_results": {"notes": ["Through its 6 As, Pt shares corners with 8 Pt (Pt–As–Pt 116 to 118°) and 4 Au. Through its 6 As, Au shares corners with 12 Pt.", "No lower state came from starting with parallel spins."]}, "run_times": {"relaxation_and_ground_state": ["The learned potential PET-MAD, first guess at the structure, which DFT may not use (12 atoms): 21 s on 4 vCPUs (AMD EPYC).", "r²SCAN single point, 4 runs (12 atoms): from 16 s (54 k-points, spin-polarised) to 29 s (128 k-points, spin-polarised, light settings) on 4 vCPUs (Intel Xeon), summing to 81 s.", "r²SCAN single point (12 atoms, 432 k-points): 7 s on 16 vCPUs (AMD EPYC).", "r²SCAN relaxation (12 atoms, 196 k-points, 5 steps): 6 s on 16 vCPUs (AMD EPYC).", "r²SCAN single point with band energies (12 atoms, 250 k-points, bands at 178 k-points): 16 s on 16 vCPUs (Intel Xeon).", "r²SCAN single point with density of states (12 atoms, 108 k-points, 864-point k-mesh for the density of states): 9 s on 16 vCPUs (AMD EPYC).", "r²SCAN+SOC single point with density of states (12 atoms, 108 k-points, 864-point k-mesh for the density of states): 32 s on 16 vCPUs (AMD EPYC).", "Together these used 25 vCPU-minutes."]}}